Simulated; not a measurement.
{"material": "Pm-3m SrMg(110) on Pm-3m NiAl(110)", "family": "joints between two conductors", "design": {"substrate": "NiAl", "film": "SrMg", "fit": 1}, "method": "One abrupt interface between two stoichiometric slabs in vacuum, at 0 K, with the film strained to the substrate. Each crystal was relaxed beforehand in r²SCAN+rVV10 in VASP. The learned potential PET-MAD ranked its faces and endings, and with D3 chose the arrangement, and but for a ferromagnet set the film's thinning and inner displacements and each slab's far face, which DFT holds as they are. r²SCAN+rVV10 in our DFT code (PAW, 480 eV, dipole correction) relaxed up to 6 Å on each side of the interface, and the same atoms of each slab alone, for up to three pairs of endings. The values are those of the pair with the highest work of separation less what its two cuts cost in the potential.", "check_against_measurements": {"summary": "The works were compared with published values for 30 pairs. The 6 pairs of solid elements, whose values rest on estimated surface energies, were 0.27 J/m² off (root mean square), but the 24 of a metal on a carbide, nitride or boride, mostly measured as liquid drops and then raised by 28% (the median by which the solid metals' calculated surface energies exceed their liquids' measured surface tensions), were 1.3 J/m² too high on average, and their differences hardly beat predicting none (1.15 against 1.26 J/m²). The work functions of 41 faces, nearly all of elements, were 0.31 eV off, and 0.11 eV too low on average. Works between other compounds, and the distance, are unchecked. About a fifth of the library was added after this comparison: most of its magnets, ordered alloys and semimetals, every crystal of over 24 atoms, and those with Pr, Nd or a noble gas.", "properties": {"work of separation": {"bar": "missed, with an error in a change of 1.18 J/m², against a bar of 0.45 and 1.44 for predicting no change", "least_change_taken_as_resolved": "1.45 J/m²"}, "contact potential": {"bar": "missed, with an error in a change of 0.41 eV, against a bar of 0.30 and 0.82 for predicting no change", "least_change_taken_as_resolved": "0.45 eV"}}}, "warnings": ["Nothing tests whether the two crystals would react, or whether this interface could be grown. Other faces, endings or oxygen contents can give very different values."], "substrate": {"formula": "NiAl", "space_group": "Pm-3m", "lattice_lengths_A": [2.857, 2.857, 2.857], "face": "(110)", "cells_in_the_ending": 1, "outer_planes_before_relaxing": "NiAl, NiAl at 2.0 Å", "bare_work_function_eV": 4.88}, "film": {"formula": "SrMg", "space_group": "Pm-3m", "lattice_lengths_A": [4.179, 4.179, 4.179], "face": "(110)", "cells_in_the_ending": 1, "outer_planes_before_relaxing": "SrMg, SrMg at 3.0 Å", "bare_work_function_eV": 2.98}, "fit": "1 cell of SrMg(110) on 2 of NiAl(110), with [001] along [1-10], in 23.1 Å² and 32 atoms; the film is strained by −3.3% and −3.3% in the plane and +1.1% along its normal", "values": {"work_of_separation_J_per_m2": 1.98, "shortest_distance_across_A": 2.82, "contact_potential_eV": -1.9}, "standard_errors": {}, "definitions": {"work_of_separation_J_per_m2": "The energy to part the interface into two relaxed slabs, with the film still strained.", "shortest_distance_across_A": "The shortest distance between an atom of the substrate and one of the film.", "contact_potential_eV": "The film's work function less the substrate's, on the bare faces that join."}, "search": ["the learned potential PET-MAD, with D3's dispersion, relaxed 32 placings, and has a work of separation of 2.01 J/m² for this one", "NiAl ends, before relaxing and in one cell of its face, in NiAl, NiAl at 2.0 Å", "SrMg ends, before relaxing and in one cell of its face, in SrMg, SrMg at 3.0 Å"], "other_endings": [], "bonding": "shortest distance across 2.82 Å (Sr–Ni, the film's atom first); contacts within 1.17 times their covalent radii and 0.7 Å of both atoms' shortest: Sr–Ni 4.3 per nm² at 2.82 Å, Mg–Al 8.7 per nm² at 2.87 Å, Mg–Ni 4.3 per nm² at 3.08 Å", "structure": {"cell_A": [[0.0, 4.041, 0.0], [-5.714, 0.0, 0.0], [0.0, 0.0, 35.84]], "symbols": "Ni Al Ni Al Ni Al Ni Al Ni Al Ni Al Ni Al Ni Al Ni Al Ni Al Ni Al Ni Al Sr Mg Sr Mg Sr Mg Sr Mg", "substrate_atoms": 24, "positions_from_the_learned_potential_A": [[-2.86, 2.02, 7.17], [-1.43, 0.0, 7.03], [-2.86, 4.04, 9.15], [-1.43, 2.02, 9.09], [-2.86, 2.02, 11.12], [-1.43, 4.04, 11.12], [-2.86, 0.0, 13.15], [-1.43, 2.02, 13.12], [-2.86, 2.02, 15.11], [-1.39, 0.0, 15.16], [-2.86, 0.0, 16.99], [-1.45, 2.02, 17.16], [-5.71, 2.02, 7.17], [-4.29, 0.0, 7.03], [-0.0, 4.04, 9.15], [-4.29, 2.02, 9.09], [-5.71, 2.02, 11.12], [-4.29, 4.04, 11.12], [-5.71, 0.0, 13.13], [-4.29, 2.02, 13.13], [-5.71, 2.02, 15.13], [-4.33, 0.0, 15.16], [-5.71, 0.0, 17.33], [-4.26, 2.02, 17.16], [-0.01, 0.03, 28.81], [-2.87, 2.05, 28.45], [-2.86, 0.02, 25.65], [-5.71, 2.05, 25.86], [-5.71, 0.02, 22.75], [-2.85, 2.05, 22.69], [-2.85, 0.02, 19.77], [-5.71, 2.05, 19.63]], "relaxed_positions_A": [[-2.86, 2.02, 7.17], [-1.43, 0.0, 7.03], [-2.86, 4.04, 9.15], [-1.43, 2.02, 9.09], [-2.86, 2.02, 11.12], [-1.43, 4.04, 11.12], [-2.86, 0.0, 13.15], [-1.42, 2.02, 13.15], [-2.86, 2.02, 15.14], [-1.39, 0.0, 15.19], [-2.86, 0.0, 17.03], [-1.46, 2.02, 17.2], [-5.71, 2.02, 7.17], [-4.29, 0.0, 7.03], [-0.0, 4.04, 9.15], [-4.29, 2.02, 9.09], [-5.71, 2.02, 11.12], [-4.29, 4.04, 11.12], [-5.71, 0.0, 13.14], [-4.29, 2.02, 13.15], [-5.71, 2.02, 15.18], [-4.32, 0.0, 15.19], [-5.71, 0.0, 17.34], [-4.26, 2.02, 17.2], [-0.01, 0.03, 28.84], [-2.87, 2.05, 28.48], [-2.86, 0.02, 25.67], [-5.71, 2.04, 25.88], [-5.71, 0.02, 22.78], [-2.86, 2.04, 22.7], [-2.86, 0.02, 19.84], [-5.71, 2.04, 19.68]], "largest_force_eV_per_A": 0.012}, "run_times": ["structure search with the learned potential PET-MAD and D3 (32 atoms): 60 s on 16 vCPUs (AMD EPYC).", "r²SCAN+rVV10 relaxation of a slab in our DFT code, 2 runs (24 to 32 atoms): 43 to 66 s each on 16 vCPUs (AMD EPYC).", "r²SCAN+rVV10 single point of a slab in our DFT code, 2 runs (24 to 32 atoms): 13 to 29 s each on 16 vCPUs (AMD EPYC).", "r²SCAN+rVV10 relaxation of a slab in our DFT code (8 atoms): 62 s on 16 vCPUs (AMD EPYC).", "r²SCAN+rVV10 single point of a slab in our DFT code (8 atoms): 13 s on 16 vCPUs (AMD EPYC)."]}